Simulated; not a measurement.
{"formula": "FrAtCl2", "space_group": "R-3m", "property": "refractive index and optical absorption", "method": {"name": "r²SCAN with spin–orbit coupling, by independent particles, with the shift that would give HSE06's gap without the coupling, and without excitons, local fields or phonons", "program": "dft", "known_error": "In our tests it missed 15 measured gaps of compounds of Tl, Pb or Bi by 0.4 eV on average, mostly too low, and eight refractive indices were 4% too high."}, "notes": ["Each transition is smeared by 0.1 eV, which limits how well an onset is placed.", "The onsets rest on HSE06's gap, which is too narrow in such halides, and leave out excitons, which lower a real edge and so take back part of that error. In our tests on five, that gap lay from 1.5 eV under the measured edge of absorption to 0.3 above it.", "The remaining notes are on the crystal's structure and ground state.", "Nearly all the compounds of At and Fr from which the hull is built are copies of like elements' compounds, so a missing competing phase is likelier than usual.", "Spin–orbit coupling, left out unless a result names it, is strong in At. In our r²SCAN tests it raised four astatides' formation energies by 0.2 eV per At atom, lowered KAtF₄'s by as much, and narrowed the astatides' gaps by up to 0.9 eV.", "The gap of a halide in r²SCAN+rVV10 is typically 25 to 35% too narrow, by our tests.", "With spin–orbit coupling a gap in r²SCAN+rVV10 is usually too narrow, so it needn't be nearer the real one than the gap without."], "structure": {"cell": {"a": 6.352, "c": 12.566}, "sites": [["Fr", "3a", 0, 0, 0], ["At", "3b", 0, 0, 0.5], ["Cl", "6c", 0, 0, 0.2907]], "relaxed_in": "r²SCAN+rVV10", "starting_structure": "a guess, made by putting other elements into another crystal's structure, with its cell estimated from like compounds, by learned potentials and a fit to DFT's volumes"}, "values": {"refractive_index_at_long_wavelengths": 1.89, "electronic_permittivity": 3.57, "refractive_index_at_589_nm": 1.96, "refractive_index_at_589_nm_by_polarisation": {"across c": 1.75, "along c": 2.32}, "birefringence_at_long_wavelengths": 0.49, "birefringence_at_589_nm": 0.571, "abbe_number": 16, "onset_of_direct_absorption_at_1_per_μm_eV": 3.04, "onset_above_band_gap_eV": 0.37, "onset_of_direct_absorption_at_10_per_μm_eV": 5.22, "direct_absorption_at_589_nm_per_μm": 0, "efficiency_of_an_ideal_solar_cell_0.5_μm_thick_by_direct_absorption_percent": 3.6}, "ground_state": {"method": "r²SCAN+rVV10", "program": "dft", "energy_above_hull_meV_per_atom": 0, "magnetic_order": "none"}, "notes_on_the_results": {"notes": ["Every transition is moved up by 0.77 eV, which without the coupling would make the least direct gap 3.43 eV, as in HSE06. The coupling narrows r²SCAN's least direct gap by 0.45 eV, to 2.21 eV, which the shift makes 2.98 eV. It narrows r²SCAN's band gap by 0.35 eV, and the same change turns the 3.02 eV in HSE06 into 2.67 eV.", "The polarisations' onsets lie close together: their spread, from where one reaches 1 per μm to where all do, is 0.06 eV.", "Up to 10 eV, the mean ε₂, smoothed by 0.1 eV, has peaks of 0.73 at 3.4 eV, 12 at 5.5 eV and 2.4 at 6.9 eV.", "Sunlight (AM1.5G) offers 4.3 mA/cm² above the band gap of 2.67 eV, of which a film 500 nm thick on a mirror, with no reflection at its front, absorbs 1.7 by direct transitions. With only the radiative loss of a perfect absorber with that gap, a film's efficiency would be 3.6%. With so indirect a gap a real film also absorbs with a phonon's help, as silicon does, and could be far more efficient.", "Without the coupling, by the same functional and shift, absorption would reach 1 per μm at 3.43 eV, which is 0.41 eV above its band gap of 3.02 eV; the index at 589 nm would be 2.00; the Abbe number would be 19.2; a film's efficiency would be 1.3%."]}, "run_times": {"this_property": ["r²SCAN single point, 2 runs (4 atoms): 6 s (4×4×4 k-mesh) and 10 s (7×7×7 k-mesh) on 4 vCPUs (Intel Xeon).", "r²SCAN single point with band energies, 2 runs (4 atoms, 4×4×4 k-mesh): 7 s (bands at 52 k-points) and 7 s (bands at 24 k-points) on 4 vCPUs (Intel Xeon).", "HSE06 single point with band energies (4 atoms, 4×4×4 k-mesh, bands at 2 k-points): 13 s on 16 vCPUs (AMD EPYC).", "r²SCAN+SOC single point with band energies (4 atoms, 4×4×4 k-mesh, with a search for the band edges over many further k-points): 23 s on 16 vCPUs (AMD EPYC).", "r²SCAN+SOC single point with independent-particle optics (4 atoms, 5×5×5 k-mesh, 25×25×25 k-mesh for the optics, 52 empty bands): 27 min on 16 vCPUs (Intel Xeon).", "r²SCAN single point with independent-particle optics (4 atoms, 5×5×5 k-mesh, 25×25×25 k-mesh for the optics, 26 empty bands): 3.0 min on 16 vCPUs (Intel Xeon).", "r²SCAN single point with independent-particle optics (4 atoms, 5×5×5 k-mesh, 26 empty bands, k·p interpolation between the k-points): 47 s on 4 vCPUs (Intel Xeon).", "Together these used 8.2 vCPU-hours."]}}